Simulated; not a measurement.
{"formula": "TaAuZn2", "space_group": "P4/mmm", "property": "orbital make-up of the electronic states", "method": {"name": "r²SCAN, with Löwdin's projections of the states", "program": "our DFT code", "known_error": "In our tests on 61 crystals, our DFT code and VASP agreed within 0.05 eV on a centre and 1 point on a share nine times in ten, but another choice of orbitals often changes a share by 10 to 60% of itself, and typically moves a centre by 0.1 eV, or by 0.3 for an early metal's d and 0.7 for a metal's p."}, "notes": ["Our DFT code projects the states on free atoms' orbitals, made orthogonal by Löwdin's method, and our own script averages over energy, so counts and shares are approximate.", "A shell's centre is the mean energy of the middle 80% of its filled states, over all its element's atoms, and its marks are the means around their 10% and 90% points. Its count includes its share of the bonds, so a formally empty shell has one too.", "In our tests against measurement (in arXiv:1505.05245 and arXiv:2007.11150), r²SCAN put the d states of Zn and Cd 1.6 to 3.2 eV too high.", "Energies are from the Fermi level, and states are counted down to −12 eV, or −17 for Ta 5d and Zn 3d. A shell may have gaps between its marks, so its centre is a mean and needn't be a level. Weight in a distant band can pull a mark far out, and the centre too.", "Densities of states are of both spins, and are converged to about 5%, except beside narrow peaks and in dips. Those at the Fermi level are averaged over about 0.1 eV, so beside a steep edge they take in its tail.", "These states are calculated without spin–orbit coupling, which would split Au 5d and Ta 5d."], "caution": "Some of these results are doubtful; see the notes after them.", "values": {"filled_shells": {"Ta 5d": {"electrons_per_atom": 4.5, "centre_eV": -2.16, "lower_mark_eV": -5.4, "upper_mark_eV": -0.5}, "Au 5d": {"electrons_per_atom": 9.8, "centre_eV": -5.07, "lower_mark_eV": -7.3, "upper_mark_eV": -3.4}, "Zn 3d": {"electrons_per_atom": 9.9, "centre_eV": -7.61, "lower_mark_eV": -8.0, "upper_mark_eV": -6.8}}, "states_at_the_fermi_level_per_eV_per_atom": 0.28, "mean_states_per_eV_per_atom_in_ranges_from_the_fermi_level": {"−1.5 to 0 eV": 0.49, "−0.3 to 0 eV": 0.33, "0 to 0.3 eV": 0.32, "0 to 1.5 eV": 0.3}, "shares_at_the_fermi_level_percent": {"Ta 5d": 49, "Au 5d": 5, "Zn 3d": 2, "the rest": 44}, "states_at_the_fermi_level_per_eV_per_atom_of_its_element": {"Ta 5d": 0.55, "Au 5d": 0.059, "Zn 3d": 0.01}}, "structure": {"cell": {"a": 2.875, "c": 7.595}, "sites": [["Ta", "1a", 0, 0, 0], ["Au", "1b", 0, 0, 0.5], ["Zn", "2h", 0.5, 0.5, 0.2567]], "relaxed_in": "r²SCAN", "starting_structure": "a calculated one from the Alexandria database"}, "ground_state": {"method": "r²SCAN", "program": "our DFT code", "energy_above_hull_meV_per_atom": 74, "magnetic_order": "none"}, "notes_on_the_results": {"notes": ["Within 1.5 eV of the Fermi level the density of states, per eV and atom and averaged over about 0.1 eV, is highest (0.72) at −1.10 eV. It stays above half of that from −2.18 to −0.18 eV, which reaches beyond those 1.5 eV. Within 1.5 eV of the Fermi level it is lowest (0.22) at +1.30 eV.", "The rest of the states lies in shells that aren't named, such as most elements' outer s, or in no orbital, as between the atoms. At the Fermi level it is so large that the named shells are a poor description. Most metals' empty p shells aren't projected on, so their neighbours' counts and shares take in part of that weight."]}, "run_times": {"this_property": ["Our DFT code, r²SCAN single point with density of states (4 atoms, 720 k-points, 4,761-point k-mesh for the density of states): 23 s on 4 vCPUs (AMD EPYC)."]}}